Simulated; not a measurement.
{"formula": "Co5GaAl4", "space_group": "P4/mmm", "property": "phonon-limited electrical resistivity", "method": {"name": "An attempt at harmonic phonons and their coupling to the electrons by linear response in r²SCAN, without spin–orbit coupling, and then at the Boltzmann equation, whose result our own script scales to the converged plasma energy", "program": "dft", "known_error": "In our tests it gave 0.35 to 1.6 times the measured resistivities of 37 compounds, and typically 0.85 times."}, "notes": ["Ga and Al are ordered here on sites with like surroundings, over which a real sample may mix them at random. The resistivity is the ordered model's. Scattering by disorder is left out, and can far outweigh the phonons', so the disordered alloy's may be many times higher.", "The remaining notes are on the crystal's structure and ground state.", "r²SCAN can give a metal moments that are too large, or that the real one lacks, and can choose the wrong order."], "caution": "Some of these results are doubtful; see the notes after them.", "structure": {"cell": {"a": 2.854, "c": 14.05}, "sites": [["Co", "1a", 0, 0, 0], ["Co", "2g", 0, 0, 0.1997], ["Co", "2g", 0, 0, 0.3998], ["Ga", "1d", 0.5, 0.5, 0.5], ["Al", "2h", 0.5, 0.5, 0.0998], ["Al", "2h", 0.5, 0.5, 0.299]], "relaxed_in": "r²SCAN", "starting_structure": "a calculated one from the Open Quantum Materials Database"}, "values": {"resistivity_300K_microohm_cm": null}, "ground_state": {"method": "r²SCAN", "program": "dft", "energy_above_hull_meV_per_atom": 0, "magnetic_order": "antiferromagnetic"}, "notes_on_the_results": {"notes": ["No value is given. The ground state has moments, which a run in PBEsol didn't keep, and this calculation is of the crystal without them.", "The run's numbers follow all the same. They may be far off.", "The DFT code relaxed the crystal again in r²SCAN, where its volume is 1.3% smaller. Linear response gave its harmonic phonons and their coupling to the electrons, on a mesh that stands for a supercell 11 Å wide. The electrons' smearing of 0.4 eV, with which the phonons were calculated, can hide a weak charge-density wave. For the sums over the Fermi surface, the phonons and their coupling were interpolated onto a much denser mesh.", "By the Boltzmann equation, phonons give a perfect crystal 4.34 μΩ cm at 300 K, as the inverse of its mean conductivity. It is 4.11 in the plane of a and b, and 4.88 along c.", "Carriers, in r²SCAN: a plasma energy of 3.72 eV, 0.32 states per eV per atom at the Fermi level, and a root mean square speed of 0.43 × 10⁶ m/s. The plasma energy is a root mean square over directions. It is 3.83 in the plane of a and b, and 3.48 along c.", "Scattering: λ = 0.06, and λ_tr = 0.06 with each collision counted by how much it turns the current. Half of λ_tr comes from phonons under 28.7 meV. The lifetime, by Drude's formula, is 81.5 fs.", "In μΩ cm, the resistivity is 1207 λ_tr over the square of the plasma energy in eV, times 0.88 for how fully 300 K excites the phonons, and times 0.98 for the rest: the current favours the states that scatter least, and the bands change within kT of the Fermi level. With only the temperature and the phonons' excitation changed, as in Ziman's formula, it rises by 0.413% per K at 300 K, and falls to 0.35 μΩ cm at 77 K, where that formula errs high. Half of the resistivity at 77 K comes from phonons under 24.4 meV.", "The mean free path, weighted by the current, is 65.4 nm. A square wire 8 nm wide along a, the best of three directions at right angles, would have 35.5 μΩ cm, if its walls scatter every electron diffusely. Wires in other directions may differ: in our two tests on cubic metals, they gave up to 7% more in NiAl, and about twice as much in ReO₃.", "By Drude's formula, the resistivity is scaled from the plasma energy on the Fermi surface's mesh to the converged one. The mean free path isn't scaled, and its change with the mesh isn't given. With an eighth of the points on the mesh for the Fermi surface, the resistivity comes out within 1%, and the wire's differs by under 1%. The full mesh's density of states is within 3% of the converged one. The phonons' own mesh wasn't refined. At q = (0, 0, 0.5), q = (0.5, 0, 0.5) and q = (0.5, 0.5, 0.5) in the reciprocal axes of the cell that is given, where a distortion would double the primitive cell, the phonons are merely interpolated, so an instability there could be missed.", "The remaining notes are on the crystal's structure and ground state.", "In its magnetic order, a distortion strains the crystal by up to 1.5%, which is averaged out in the structure that is given."]}, "run_times": {"this_property": ["r²SCAN single point, 2 runs (10 atoms): 6 s (72 k-points) and 15 s (864 k-points) on 4 vCPUs (AMD EPYC).", "r²SCAN relaxation (10 atoms, 324 k-points, 6 steps): 22 s on 4 vCPUs (AMD EPYC).", "r²SCAN DFPT electron–phonon coupling with its ground state, Boltzmann resistivity and Eliashberg equations (10 atoms, 432 k-points, 16-point q-mesh, 8,192-point fine k- and q-mesh): 19 min on 60 vCPUs (Intel Xeon).", "Together these used 19 vCPU-hours."]}}